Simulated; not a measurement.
{"formula": "AgZn2AlTe4", "space_group": "I-42m", "property": "point defect", "of": {"defect": "Al vacancy"}, "method": {"name": "HSE06 supercell at one k-point, with the atoms held where r²SCAN+rVV10 left them after a search in PBEsol, and corrected for its size", "program": "VASP 6.6.1, with our DFT code for the band gap and the permittivities, and pydefect 0.10.1 for the correction", "known_error": "This sort of defect wasn't checked systematically, but donors' levels deeper than 0.1 eV were 0.3 eV from measured ones on average, and anion vacancies' 0.5 eV; it binds localised holes less deeply than our study in r²SCAN, by up to 2 eV in the widest gaps."}, "notes": ["Charges from +3 to −3 were calculated, in a supercell of 48 atoms whose images lie 11.5 Å apart. There, at one mean-value k-point, away from Γ, VASP relaxed 34 defect structures with PBEsol, and then, with r²SCAN+rVV10, the best at each charge that the defect held. A relaxation stops, often at its first step in the second functional, once it is predicted to gain under 4 meV more in the first or 8 meV in the second, and that gain is counted. One that runs out of steps may have up to 50 meV left. The size correction (after Kumagai and Oba) uses a static permittivity of 10.0 to 10.1 by axis.", "Each charge's spin was chosen at a k-point that splits degenerate levels, and in PBEsol unless another came close there, so a higher one may be the true one.", "The remaining notes are on the crystal's structure and ground state.", "r²SCAN+rVV10 puts Cu's and Ag's filled d levels too high, so such a compound's gap is typically 0.6 to 1.1 eV too narrow, and can close.", "With spin–orbit coupling a gap in r²SCAN+rVV10 is usually too narrow, so it needn't be nearer the real one than the gap without."], "caution": "Some of these results are doubtful; see the notes after them.", "structure": {"cell": {"a": 6.202, "c": 12.129}, "sites": [["Ag", "2a", 0, 0, 0], ["Zn", "4d", 0, 0.5, 0.25], ["Al", "2b", 0, 0, 0.5], ["Te", "8i", 0.2406, 0.2406, 0.3719]], "relaxed_in": "r²SCAN+rVV10", "starting_structure": "a calculated one, made by putting other elements into a structure from the Materials Project or the Crystallography Open Database and relaxing it with the learned potential PET-OMat"}, "values": {"host_band_gap_eV": 2.08, "stable_charges": [0, -1, -2, -3], "further_charges_may_be_stable": true, "transition_levels": [{"charges": "0/-1", "above_valence_band_eV": 0.7, "below_conduction_band_eV": 1.38}, {"charges": "-1/-2", "above_valence_band_eV": 0.97, "below_conduction_band_eV": 1.11}, {"charges": "-2/-3", "above_valence_band_eV": 1.33, "below_conduction_band_eV": 0.75}]}, "ground_state": {"method": "r²SCAN+rVV10", "program": "our DFT code", "energy_above_hull_meV_per_atom": 5, "magnetic_order": "none"}, "notes_on_the_results": {"notes": ["VASP then ran HSE06 on eight of the defect's structures and on the perfect cell, with the atoms held. Those are the states that were stable in r²SCAN or might become so, and the hybrid hasn't tested any other charge. The valence-band top is the perfect cell's highest level, moved by r²SCAN's step from its k-point to the true top, and the gap of 2.1 eV is HSE06's by our DFT code. These values leave out spin–orbit coupling, which narrows the ground state's gap by 0.22 eV.", "A carrier is widely spread in the hybrid. In so small a cell its exchange with itself and the size correction then make its level too deep, so that isn't settled.", "A charge of +1 or +3 isn't counted, since its last carriers are probably the band's own, which only so small a cell holds near the defect.", "As the Fermi level rises through the gap, the defect's charge seems to go from +3 to +1, then 0, then −1, then −2, then −3. (+3/+1) isn't settled, and came out 0.03 eV above the valence-band top and 2.05 eV below the conduction-band bottom. It takes more than one electron at once, but there the charge +2 lies 0.03 eV higher, so near that a negative U isn't shown. (+1/0) isn't settled, and came out 0.05 eV above the valence-band top and 2.03 eV below the conduction-band bottom. (0/−1) lies 0.70 eV above the valence-band top and 1.38 eV below the conduction-band bottom. (−1/−2) lies 0.97 eV above the valence-band top and 1.11 eV below the conduction-band bottom. (−2/−3) lies 1.33 eV above the valence-band top and 0.75 eV below the conduction-band bottom.", "Counting from the valence-band top, the study from r²SCAN+rVV10's energies, in the same gap, has (0/−1) at 0.47 eV; (−1/−2) unsettled at 1.01 eV; (−2/−3) at 1.39 eV. That study's energy at a charge of −2 isn't plain r²SCAN's, whose self-interaction tends to spread a carrier. The trapped hole's energy is taken from its orbital, as calculated in the same structure without that carrier.", "At a charge of −3, its 4 nearest Te (at first 2.62 Å away) move about 0.2 Å inwards. At a charge of −2, with one unpaired electron and 61% of the atoms' spin on two Te, its 4 nearest Te (at first 2.62 Å away) move about 0.2 Å inwards. At a charge of −1, with two unpaired electrons and 67% of the atoms' spin on four Te, its 4 nearest Te (at first 2.62 Å away) move about 0.2 Å inwards. At a charge of 0, with one unpaired electron and 64% of the atoms' spin on two Te, its 4 nearest Te (at first 2.62 Å away) move by 0.2 to 0.5 Å inwards, and two Te have formed a bond of 2.91 Å. At a charge of +1, its 4 nearest Te (at first 2.62 Å away) move by 0.2 to 0.5 Å inwards, and two Te have formed a bond of 2.91 Å.", "At a charge of +3, HSE06 leaves a force of 0.7 eV/Å, net of any in the perfect cell, on an atom, so that state might gain up to some tenths of an eV by relaxing. At a charge of +1 a carrier has a wide orbital, which in so small a cell gains up to 0.09 eV too much by exchange with itself, so it may be bound that much less. With self-interaction taken out, the study in r²SCAN traps a hole 1.39 eV from the valence-band top, at a charge of −2. Methods can differ by half an eV or more on such a carrier, even on one structure.", "At a charge of −1 or above, the vacancy's holes can bond the anions around it in many ways. So further starting structures brought those anions together, or moved one towards the empty site. The most promising new structures, if any, were also relaxed in r²SCAN+rVV10, and count where it finds them clearly lower. A still lower one isn't ruled out. That near the valence-band top, and at so high a charge, (+3/+1) may not lie in the gap at all, given the error of the correction for the cell's size.", "The study in r²SCAN has these doubts, which the hybrid hasn't tested. With the Fermi level at the conduction-band bottom, Zn on Al's site and a distant vacancy of Zn together cost 1.3 eV less, so there this vacancy may turn into such a pair."]}, "run_times": {"this_property": ["Our DFT code, r²SCAN single point, 2 runs (8 atoms): 8 s (36 k-points) and 14 s (200 k-points) on 4 vCPUs (Intel Xeon 6975P-C).", "Our DFT code, r²SCAN single point with band energies, 3 runs (8 atoms): from 8 s (36 k-points, bands at 13 k-points) to 22 s (36 k-points, bands at 49 k-points) on 4 vCPUs, summing to 38 s.", "Our DFT code, HSE06 single point with band energies (8 atoms, 75 k-points, bands at 2 k-points): 61 s on 16 vCPUs (Intel Xeon).", "Our DFT code, r²SCAN DFPT Γ-point phonons, permittivity and Born charges with their ground state (8 atoms, 75 k-points, 7×7×7 k-mesh for the density and further k-points of its own for the field's response): 3.4 min on 4 vCPUs (Intel Xeon 6975P-C).", "pydefect, finite-size charge corrections, 50 runs: 2 to 4 s each on 4 vCPUs, summing to 2.0 min.", "Its runs, timed or not, include those on the perfect crystal, and the semilocal search for the defect's structures."]}}